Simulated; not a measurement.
{"formula": "CaMoB3", "space_group": "P2_1/m", "property": "pair of antisites", "of": {"defect": "Ca and Mo on each other's sites", "charge": 0}, "method": {"name": "r²SCAN supercell, relaxed in a fixed cell", "program": "dft", "known_error": "It wasn't checked against measurement; in our tests larger cells changed it by up to 0.52 eV, and may change it by more where the two atoms aren't neighbours or leave their sites."}, "notes": ["Two nearby atoms of unlike elements, from among B, Ca and Mo, were exchanged in a supercell of 80 atoms that repeats every 10.0 Å, and all atoms were relaxed in the fixed cell.", "An element's sites are numbered in the order in which the structure lists them."], "structure": {"cell": {"a": 5.482, "b": 3.1, "c": 6.95, "beta": 102.84}, "sites": [["Ca", "2e", 0.1693, 0.25, 0.207], ["Mo", "2e", 0.315, 0.25, 0.7157], ["B", "2e", 0.566, 0.25, 0.033], ["B", "2e", 0.5885, 0.25, 0.5077], ["B", "2e", 0.9165, 0.25, 0.5085]], "relaxed_in": "r²SCAN", "starting_structure": "a calculated one, made by putting other elements into a structure from the Materials Project or the Crystallography Open Database and relaxing it with the learned potential PET-OMat"}, "values": {"energy_to_exchange_two_nearby_atoms_eV": 3.07}, "ground_state": {"method": "r²SCAN", "program": "dft", "energy_above_hull_meV_per_atom": 4, "magnetic_order": "none"}, "notes_on_the_results": {"notes": ["The cheapest pair that stays exchanged is Ca–Mo (3.16 Å), whose exchange takes 3.07 eV.", "The mean distance to the atoms that were nearest to each site goes from 2.73 to 2.52 Å with Mo on Ca's site (9 B, which end at 2.25 to 3.33 Å) and from 2.33 to 2.52 Å with Ca on Mo's site (9 B, which end at 2.41 to 2.61 Å). Those atoms are each site's nearest before the swap, and needn't be so afterwards. The distances that shorten by 0.4 Å or more, to under 3.6 Å, are 1 B–Mo from 2.71 to 2.25 Å, 1 Mo–Mo from 3.45 to 2.92 Å, 2 B–Ca from 4.29 to 3.29 Å and 2 B–Ca from 4.12 to 3.56 Å. One B atom moves by 1.1 Å.", "It has a moment of 0.38 μB.", "A learned potential (PET-OMat) gave DFT its first guesses, and found no other low minimum by pushing the atoms around this pair, leaving aside any in which it goes back. Also relaxed: Ca–Mo (3.22 Å), 0.08 eV higher; Ca–Mo (3.45 Å), 0.46 eV higher; B2–Mo (3.86 Å), 4.93 eV higher; B2–Mo (3.92 Å), 5.08 eV higher; B3–Mo (3.88 Å), 5.66 eV higher. Part of that comparison is only on the relaxation's coarser k-points. B2–Ca (2.74 Å), B2–Mo (2.30 Å), B3–Ca (2.76 Å), B3–Ca (2.64 Å), B2–Ca (2.63 Å), B2–Mo (2.34 Å), B3–Mo (2.36 Å), B3–Mo (2.33 Å) and B1–Ca (2.89 Å) don't count, since on relaxing one of the two atoms goes back to its own site. Further pairs were relaxed only with that potential, which puts B1–Mo (2.32 Å), B3–Ca (4.17 Å), B2–Ca (4.18 Å) and 4 more higher, though it can misrank them."]}, "run_times": {"this_property": ["The learned potential PET-OMat, relaxations of a supercell with an antisite pair, 2 runs (80 atoms): 74 s (8 defect positions) and 1.9 min (14 defect positions) on 16 vCPUs.", "r²SCAN relaxation in a fixed cell, 20 runs (80 atoms, 18 k-points): from 30 s (5 steps) to 3.7 min (17 steps) on 16 vCPUs, summing to 28 min.", "r²SCAN single point, 34 runs: from 17 s (10 atoms, 1,400 k-points) to 9.9 min (80 atoms, 175 k-points, spin-polarised) on 16 vCPUs, summing to 79 min.", "r²SCAN single point (10 atoms, 144 k-points): 5 s on 4 vCPUs (AMD EPYC).", "Together these used 29 vCPU-hours.", "Its runs, timed or not, include those on the perfect crystal."]}}